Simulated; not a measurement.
{"material": "amorphous Zr₅₆P₂₅Ir₁₄Si₅", "nominal_atomic_percent": {"Ir": 14.0, "P": 25.0, "Si": 5.0, "Zr": 56.0}, "how_its_cells_were_made": "The learned potential PET-MAD-S 1.6 cooled 6 melts of about 100 atoms (starting temperature 2600 to 2800 K) at 28 to 31 K/ps, with its pressure corrected to DFT's, to 45% of their starting temperature, and then to 300 K in a few ps. VASP, in r²SCAN at one k-point, without spin, then relaxed each glass's atoms and volume at 0 K. So fast a quench leaves more disorder than a real glass has, and the composition may really crystallise or unmix.", "cell": "Number 5 of 6. One cell's values scatter about the glass's.", "atoms_in_the_cell": {"Ir": 14, "P": 24, "Si": 5, "Zr": 55}, "structure": {"method": "A learned potential's quench, relaxed in r²SCAN by VASP.", "cubic_cell_side_angstrom": 12.333, "positions_angstrom": {"Ir": [[5.16, 8.57, 1.04], [6.26, 2.2, 5.55], [11.96, 5.69, 3.83], [3.09, 12.01, 3.29], [1.18, 12.25, 6.88], [3.77, 11.69, 7.9], [2.95, 8.28, 2.69], [3.31, 10.71, 0.71], [11.51, 2.08, 1.6], [7.89, 12.15, 8.76], [3.17, 7.3, 6.95], [0.83, 0.94, 10.39], [2.36, 5.29, 3.51], [10.72, 10.03, 3.55]], "P": [[7.03, 6.46, 8.73], [9.27, 4.29, 11.38], [5.06, 5.19, 11.5], [7.97, 11.98, 1.22], [0.04, 5.68, 12.0], [10.72, 1.59, 5.21], [8.56, 6.71, 1.47], [8.77, 3.05, 2.5], [9.63, 3.71, 7.39], [1.73, 11.68, 9.08], [11.67, 7.98, 7.18], [7.07, 0.1, 4.64], [0.3, 8.61, 10.74], [2.69, 7.19, 9.31], [2.17, 2.58, 11.33], [1.69, 2.08, 5.78], [5.66, 9.32, 4.81], [8.47, 9.09, 11.22], [11.01, 0.88, 11.27], [7.63, 6.06, 5.07], [4.97, 3.72, 2.13], [11.34, 9.13, 1.37], [4.55, 3.42, 6.82], [0.95, 4.31, 8.52]], "Si": [[6.83, 1.12, 10.84], [3.76, 6.97, 4.57], [5.72, 11.34, 9.38], [4.39, 0.46, 1.29], [9.09, 10.56, 7.38]], "Zr": [[1.41, 4.05, 1.22], [6.1, 10.57, 11.93], [11.22, 12.11, 8.7], [0.71, 7.1, 1.76], [8.61, 1.16, 6.56], [9.05, 11.57, 11.05], [10.51, 4.79, 1.49], [1.34, 9.38, 8.25], [4.05, 6.05, 1.45], [0.02, 3.13, 3.92], [8.54, 9.44, 1.53], [0.11, 6.58, 9.33], [8.35, 9.97, 4.77], [9.05, 7.54, 6.85], [11.51, 5.46, 6.51], [1.01, 7.72, 5.0], [5.69, 10.91, 2.85], [3.08, 2.46, 3.33], [9.47, 5.64, 9.2], [8.95, 1.98, 0.25], [1.2, 10.2, 2.4], [11.9, 2.39, 7.35], [11.84, 3.39, 10.93], [10.52, 9.18, 9.3], [7.35, 9.08, 8.93], [2.65, 2.3, 8.55], [9.17, 2.22, 9.47], [1.44, 0.93, 1.0], [3.94, 0.82, 5.69], [3.59, 12.32, 10.91], [2.46, 5.1, 10.89], [5.39, 4.66, 4.45], [9.89, 7.31, 3.81], [5.76, 1.65, 8.37], [5.81, 7.48, 6.47], [4.56, 5.35, 8.59], [7.15, 4.34, 7.16], [6.46, 7.54, 3.07], [0.42, 10.87, 11.59], [6.13, 11.0, 6.68], [4.6, 2.69, 12.15], [6.71, 7.21, 11.7], [9.42, 0.46, 3.39], [4.36, 9.11, 8.8], [3.09, 10.08, 5.39], [0.6, 0.19, 4.23], [11.51, 10.33, 6.05], [6.92, 3.95, 10.32], [10.38, 7.42, 11.93], [2.29, 4.68, 6.12], [10.81, 11.77, 1.27], [6.47, 1.75, 2.69], [7.1, 4.59, 1.1], [9.32, 3.99, 4.79], [2.91, 8.46, 11.76]]}}, "density": {"method": "The volume that VASP's r²SCAN gave after the learned potential's quench.", "known_error": "Against 31 measured amorphous metals it was 3% high on average, and its root-mean-square error in a change was 9%.", "g_per_cm3": 7.61}, "resistivity": {"method": "Calculated by the Kubo–Greenwood formula, in r²SCAN without spin, by our plane-wave PAW DFT code, at 500 eV on a shifted 3×3×3 mesh. The formula's delta function is broadened to a half-width of 0.1 eV at 1/e of its height. The conductivity is averaged over the axes. The structure is VASP's relaxed one, with no thermal motion, so the temperature enters only by the Fermi function. Spin–orbit coupling, localisation beyond the cell, and a real sample's impurities, voids and surfaces are left out.", "known_error": "It narrowly missed our bar on 93 measured amorphous metals with under 40% of Mn, Fe and Co. It was about 10% low on average, and the root-mean-square error of the logarithm was 26% (32% among films), against 53% for one constant. By a split made afterwards, the 71 that are based on transition metals give 21% against 28%, with 83% of clearly different pairs in the right order, where our bar is 85%. All ten that measure over 300 µΩ cm came out at 0.4 to 0.7 of that. Only one of the 93 held nitrogen, and none was a boride or phosphide of an early transition metal.", "at_300_k_microohm_cm": 232.0, "at_other_broadenings_microohm_cm": {"0.05 eV": 236.0, "0.2 eV": 216.0, "0.4 eV": 206.0}, "notes_on_the_results": {"cautions": ["The ten checked alloys that were calculated at over 200 µΩ cm came out at 0.5 to 1.4 of their measured values, and mostly too low."]}}, "density_of_states": {"method": "Our sums over the same levels, in r²SCAN without spin, by our plane-wave PAW DFT code, each broadened by exp(−x²/s²) with s = 0.15 eV, and counting both spins.", "known_error": "It wasn't checked against measurements. A measured Sommerfeld coefficient is larger than the bare one, by the electrons' coupling to vibrations and spins.", "at_the_fermi_level_per_ev_and_atom": 0.62}, "run_times": ["r²SCAN ground state and Kubo–Greenwood sums in our DFT code (98 atoms): 251 s on 16 vCPUs (AMD EPYC)."]}